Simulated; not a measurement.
{"formula": "CrTaO4", "space_group": "Cmmm", "property": "relaxed structure and formation energy", "method": {"name": "r²SCAN+U (U = 1 eV on Cr)", "program": "dft", "known_error": "On oxides and halides with a U in our tests, it missed measured formation enthalpies by 0.03 eV per atom and volumes by 1% on average. Its competing phases and elements may have used any of our builds. Put on one zero, their energies agreed within 0.13 meV per atom in nine of ten, but about one magnetic run in fifty ended in another state."}, "notes": ["A learned potential took the relaxation's first steps, and DFT finished it. No distortion of lower symmetry was looked for, except any that an order of spins or orbitals brings, so the crystal may be unstable against one.", "The values with spin–orbit coupling rest on a further run, with no atom moved and the spins started along c. All the others leave it out.", "The hull is built from a list of measured and predicted phases of these elements, in the same method. Most of those were relaxed by a learned potential and then loosely by DFT, which in a few left the potential's cell as it was.", "The energies of the metals with a U, and of O₂, F₂ and Cl₂, each have a shift that is fitted to measured formation enthalpies.", "A label such as O1 counts that element's sites, in the structure's order.", "The formation energy is relative to Cr's fitted energy, bcc Ta and O₂'s fitted energy.", "The relaxed crystal is itself among the listed phases, one from the Materials Project.", "Its gap is called direct or indirect in the zone of the magnetic cell, which is twice as large as the crystal's primitive cell and folds its bands.", "In our tests on oxides, the gap in r²SCAN with a U missed measured ones by 0.5 eV on average, and was about as often too wide as too narrow.", "r²SCAN+U can choose the wrong magnetic order, or give one to a crystal that really has none."], "structure": {"cell": {"a": 6.471, "b": 6.583, "c": 3.06}, "sites": [["Cr", "2a", 0, 0, 0], ["Ta", "2c", 0.5, 0, 0.5], ["O", "4h", 0.1968, 0, 0.5], ["O", "4i", 0, 0.3051, 0]], "relaxed_in": "r²SCAN+U (U = 1 eV on Cr)", "before_relaxation": {"source": "a calculated one from the Alexandria database", "space_group": "Cmmm", "cell": {"a": 6.558, "b": 6.689, "c": 3.092}, "sites": [["Cr", "2a", 0, 0, 0], ["Ta", "2c", 0.5, 0, 0.5], ["O", "4h", 0.1982, 0, 0.5], ["O", "4i", 0, 0.3066, 0]]}}, "values": {"formation_energy_eV_per_atom": -2.85, "energy_above_hull_meV_per_atom": 24, "band_gap_eV": 1.38, "gap_is_direct": false, "least_direct_gap_eV": 1.41, "density_g_per_cm3": 7.57, "volume_Å3_per_atom": 10.86, "magnetic_order": "antiferromagnetic", "kind_of_order_is_decided_in_this_method": true, "net_moment_μB_per_formula_unit": 0.0, "formation_energy_with_spin_orbit_eV_per_atom": -2.848, "band_gap_with_spin_orbit_eV": 1.39, "dimensions_of_bonding": 3, "is_polar": false, "nearest_neighbours_Å": {"Ta–O": 1.96, "Cr–O": 1.99}, "neighbours": {"Cr": "6 O (4 at 1.99 and 2 at 2.01 Å) [CrO₆ octahedron, angles 80 to 100°]", "Ta": "6 O (2 at 1.96 and 4 at 2.00 Å) [TaO₆ octahedron, angles 80 to 100°]", "O1": "1 Ta at 1.96 Å and 2 Cr at 1.99 Å", "O2": "2 Ta at 2.00 Å and 1 Cr at 2.01 Å"}, "shortest_distances_of_other_pairs_Å": {"Cr–Cr": 3.06, "Ta–Ta": 3.06, "Cr–Ta": 3.58}, "lowest_mixture_of_other_formulas": [{"formula": "Ta2O5", "space_group": "C2/c", "share_of_atoms": 0.583, "formation_energy_eV_per_atom": -3.196, "structure_is_by_analogy": true}, {"formula": "Cr2O3", "space_group": "R-3c", "share_of_atoms": 0.417, "formation_energy_eV_per_atom": -2.375, "structure_is_from": "the Materials Project"}], "energy_above_that_mixture_meV_per_atom": 3}, "measured": ["Measured on CrTaO4 (alloy, P42/mnm): band gap 2.82 eV (UV-vis diffuse reflectance)."], "notes_on_the_results": {"notes": ["Through its 6 O, Cr shares edges with 2 Cr, and corners with 8 Ta. Through its 6 O, Ta shares edges with 2 Ta, and corners with 8 Cr.", "The crystal lies 24 meV per atom above another structure of this formula, one from the Materials Project in space group I4_1md. That structure has a formation energy of −2.875 eV per atom and 10.9 Å³ per atom, and is listed with 12 atoms in its primitive cell. On its own mesh of k-points, that structure's gap is 2.4 eV in r²SCAN+U (a full calculation may find another magnetic order, and a gap that differs by about 1 eV).", "Occupations of the d shells' natural orbitals, out of 1 for each spin, with U = 1 eV on Cr: Cr, majority 0.98 × 3, 0.31, 0.28 and minority 0.24, 0.21, 0.09, 0.08, 0.07."]}, "run_times": {"relaxation_and_ground_state": ["The learned potential PET-OMat, first guess at the structure, which DFT may not use (6 atoms): 9 s on 4 vCPUs (AMD EPYC).", "r²SCAN+U single point, 11 runs: from 4 s (6 atoms, 128 k-points, light settings) to 17 s (24 atoms, 32 k-points, spin-polarised, light settings) on 4 vCPUs (AMD EPYC), summing to 2.0 min.", "r²SCAN+U single point (12 atoms, 288 k-points, spin-polarised): 10 s on 16 vCPUs (AMD EPYC).", "r²SCAN+U relaxation, 2 runs (6 atoms, spin-polarised): 11 s (128 k-points, 6 steps) and 23 s (300 k-points, 2 steps) on 4 vCPUs.", "r²SCAN+U single point with band energies, 3 runs (12 atoms, 288 k-points, spin-polarised): from 8 s (bands at 40 k-points) to 15 s (bands at 157 k-points) on 16 vCPUs (AMD EPYC), summing to 34 s.", "r²SCAN+U single point with band energies (12 atoms, 60 k-points, bands at 13 k-points, spin-polarised): 18 s on 4 vCPUs (AMD EPYC).", "r²SCAN+U+SOC single point with band energies (12 atoms, 60 k-points, bands at 13 k-points): 8 s on 16 vCPUs (AMD EPYC).", "Together these used 26 vCPU-minutes."]}}